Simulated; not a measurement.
{"formula": "Ba4Ru3O10", "space_group": "Cmce", "property": "the elastic constants, and the bulk, shear and Young's moduli, in a hybrid", "method": {"name": "small strains in a hybrid, starting from the crystal as relaxed in HSEsol", "program": "dft", "run_in": "HSEsol", "as_run": ["The DFT code strained the relaxed crystal in HSEsol. Its stresses aren't corrected for its coarse k-mesh, since we make no such correction for a magnetic insulator."], "in_general": "The crystal is strained slightly along each independent direction, in the hybrid that relaxed it and its own magnetic order. Each cell's atoms are relaxed on a coarse k-mesh, and r²SCAN's change of stress on a fine one corrects for that, except in a magnetic or correlated insulator, or where a strain nearly closes r²SCAN's gap. The moduli are Hill's means at 0 K. The DFT code relaxes the crystal and each strained cell's atoms, and gives the stresses. Our own scripts combine them and fit the constants."}, "notes": ["The DFT code strained the relaxed crystal in HSEsol. Its stresses aren't corrected for its coarse k-mesh, since we make no such correction for a magnetic insulator."], "values": {"bulk_modulus_in_GPa": 118, "shear_modulus_in_GPa": 54, "Young's_modulus_in_GPa": 140}, "structure": {"cell": {"a": 5.712, "b": 13.095, "c": 12.908}, "sites": [["Ba", "8f", 0, 0.036, 0.3627], ["Ba", "8f", 0, 0.2385, 0.1102], ["Ru", "4a", 0, 0, 0], ["Ru", "8f", 0, 0.1228, 0.8515], ["O", "8e", 0.25, 0.379, 0.25], ["O", "8f", 0, 0.0342, 0.1535], ["O", "8f", 0, 0.2336, 0.3544], ["O", "16g", 0.2315, 0.1117, 0.9633]], "relaxed_in": "HSEsol", "starting_structure": "a calculated one from the Materials Project"}, "notes_on_the_results": {"notes": ["Elastic constants in GPa (atoms relaxed under strains of about 1%, x along a and y in the plane of a and b): C₁₁ = 202, C₁₂ = 82.6, C₁₃ = 75.6, C₂₂ = 202, C₂₃ = 84.9, C₃₃ = 177, C₄₄ = 56.7, C₅₅ = 51.0, C₆₆ = 49.2.", "A polycrystal, by Hill's mean: bulk modulus 118 GPa, shear modulus 53.7 GPa, Young's modulus 140 GPa, Poisson's ratio 0.30."]}, "run_times": {"this_calculation": ["HSEsol relaxation in a fixed cell for the elastic constants, 7 runs (34 atoms, 12 k-points, spin-polarised): from 30 min (9 steps) to 69 min (11 steps) on 16 vCPUs, summing to 5.1 h."]}}